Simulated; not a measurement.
{"formula": "Fe4CoAl5", "space_group": "P4/mmm", "property": "magnetic moments under pressure", "method": {"name": "r²SCAN, from cells of slightly less and more volume with the shape and atoms relaxed, at 0 K", "program": "dft", "known_error": "In our tests of r²SCAN on three strongly magnetic metals, the net moment's fall with pressure was within 12% of the measured one in two of them, but three times too small in YFe₂, and in 29 crystals whose d ln m/d ln V was 1 or more, another meta-GGA found no magnetic order in half, and typically differed by a factor of two in the rest."}, "notes": ["The remaining notes are on the crystal's structure and ground state.", "r²SCAN puts the magnetic metals Cr, Fe and Co too low in energy beside many of their compounds, so one that has been made can seem unstable, most of all where that element is among its competing phases.", "r²SCAN can give a metal moments that are too large, or that the real one lacks, and can choose the wrong order."], "structure": {"cell": {"a": 2.756, "c": 16.216}, "sites": [["Fe", "2g", 0, 0, 0.1924], ["Fe", "2g", 0, 0, 0.3973], ["Co", "1a", 0, 0, 0], ["Al", "1d", 0.5, 0.5, 0.5], ["Al", "2h", 0.5, 0.5, 0.0905], ["Al", "2h", 0.5, 0.5, 0.2947]], "relaxed_in": "r²SCAN", "starting_structure": "a calculated one from the Alexandria database"}, "values": {"log_moment_slope_with_log_volume": 1.44, "hydrostatic_bulk_modulus_GPa": 142}, "ground_state": {"method": "r²SCAN", "program": "dft", "energy_above_hull_meV_per_atom": 15, "magnetic_order": "antiferromagnetic"}, "notes_on_the_results": {"notes": ["With 2% less and more volume (steps of 0.02 in ln V), and the shape and atoms relaxed, in the same magnetic order, the pressure changes by +2.98 and −2.71 GPa, which is a bulk modulus of 142 GPa. Each 1% of volume changes a by 0.28% and c by 0.44%.", "The integral of the spin density's size, which is 1.03 μB per atom, changes by −2.86% when squeezed and by +2.89% when stretched, so d ln m/d ln V is 1.44."]}, "run_times": {"this_property": ["r²SCAN relaxation in a fixed cell, 5 runs (20 atoms, 507 k-points, spin-polarised): from 17 s (1 step) to 45 s (4 steps) on 16 vCPUs (AMD EPYC), summing to 2.2 min."]}}